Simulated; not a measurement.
{"formula": "LiV2(PO4)3", "space_group": "P2_1/c", "property": "magnetic ground state among collinear orders", "method": {"name": "r²SCAN+U (U = 1 eV on V)", "program": "dft", "known_error": "On oxides and halides with a U in our tests, it told rightly whether a magnet has a net moment or is an antiferromagnet in 158 of 184, missed measured ordered moments by 0.3 μB on average, and gave an order to 10 of 11 that really have none. Its competing phases and elements may have used any of our builds. Put on one zero, their energies agreed within 0.13 meV per atom in nine of ten, but about one magnetic run in fifty ended in another state."}, "notes": ["The moments are spins alone, and a site's is that within a sphere whose radius is about 0.4 of its atom's shortest bond.", "A label such as V1 counts that element's sites, in the structure's order.", "A real form can lie above another if it is made at high pressure or temperature. DFT can also misrank two forms, as r²SCAN puts rutile above anatase, and hcp Co above bcc.", "A U can give moments to a compound with one d electron that really has none, as it does the metal SrVO₃, and VO₂, whose ions really pair."], "caution": "Some of these results are doubtful; see the notes after them.", "values": {"magnetic_order": "ferromagnetic", "kind_of_order_is_decided_in_this_method": true, "net_moment_μB_per_formula_unit": 2.0, "magnetisation_T": 0.11, "site_moments_μB": {"V1": 0.8, "V2": 0.82, "O9": -0.04, "O10": -0.03}, "list_of_orders": [{"order": "parallel spins", "energy_meV_per_magnetic_atom": 0}, {"order": "spins opposed in none of the V1–V2 pairs at 4.58 Å, none of the V1–V1 pairs at 4.91 Å, all of the V2–V2 pairs at 5.10 Å and none of the V1–V2 pairs at 5.14 Å", "energy_meV_per_magnetic_atom": 1.1}, {"order": "spins opposed in none of the V1–V2 pairs at 4.58 Å, none of the V1–V1 pairs at 4.91 Å, none of the V2–V2 pairs at 5.10 Å and half of the V1–V2 pairs at 5.14 Å", "energy_meV_per_magnetic_atom": 1.3}, {"order": "spins opposed in all of the V1–V2 pairs at 4.58 Å, none of the V1–V1 pairs at 4.91 Å, all of the V2–V2 pairs at 5.10 Å and none of the V1–V2 pairs at 5.14 Å", "energy_meV_per_magnetic_atom": 4.2}]}, "structure": {"cell": {"a": 8.327, "b": 8.551, "c": 14.331, "beta": 125.25}, "sites": [["Li", "4e", 0.0112, 0.2189, 0.3234], ["V", "4e", 0.1422, 0.5395, 0.3847], ["V", "4e", 0.3723, 0.5326, 0.12], ["P", "4e", 0.0358, 0.1131, 0.642], ["P", "4e", 0.25, 0.6181, 0.6466], ["P", "4e", 0.4601, 0.2473, 0.4915], ["O", "4e", 0.0079, 0.2294, 0.1834], ["O", "4e", 0.0811, 0.5104, 0.2324], ["O", "4e", 0.0935, 0.5754, 0.6681], ["O", "4e", 0.162, 0.5642, 0.9674], ["O", "4e", 0.1756, 0.5771, 0.5253], ["O", "4e", 0.1966, 0.1218, 0.6232], ["O", "4e", 0.2601, 0.1722, 0.933], ["O", "4e", 0.279, 0.7053, 0.1678], ["O", "4e", 0.3753, 0.6285, 0.4349], ["O", "4e", 0.4352, 0.5204, 0.7303], ["O", "4e", 0.4814, 0.189, 0.3985], ["O", "4e", 0.4839, 0.1219, 0.5728]], "relaxed_in": "r²SCAN+U (U = 1 eV on V)", "starting_structure": "a measured one from the Crystallography Open Database"}, "ground_state": {"method": "r²SCAN+U", "program": "dft", "energy_above_hull_meV_per_atom": 7}, "notes_on_the_results": {"notes": ["By their coarse meshes of k-points, the list's energies can be several meV off.", "Another structure of this formula, one from the Materials Project in space group R-3c, lies 6 meV per atom below the crystal.", "This is the lowest state found from 55 collinear starts. The list's distances and energies, per V, are from rougher runs with fewer k-points, on the structure relaxed from parallel spins. With the full k-points, and relaxed only where that promised a gain, the best other state of short period (spins opposed in none of the V1–V2 pairs at 4.58 Å, none of V1–V1 at 4.91 Å, none of V2–V2 at 5.10 Å and half of V1–V2 at 5.14 Å) lies 1.3 meV per V higher. An order that turns over less often, as with two layers up and two down, or unevenly, as with one spin in four, lies closer to parallel spins, at +1.1 meV per V with the full k-points, but isn't counted as the best other state. The list leaves out further states, from +1.4 up.", "The electrons with a U may settle in several states, and this is the lowest that a search found in this cell."]}}